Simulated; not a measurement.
{"formula": "Ca2PtAu3Sn4", "space_group": "P-4m2", "property": "electric field gradients and quadrupole couplings", "method": {"name": "r²SCAN", "program": "dft", "known_error": "These runs use's own PAW data, which differ from the ground state's."}, "notes": ["The gradients are for atoms at rest. Vzz is the tensor's principal value of largest size. A coupling is the size of eQVzz/h, for the isotope's tabulated quadrupole moment Q (Stone, IAEA, INDC(NDS)-0833, 2021). A site's number counts its element's sites in the structure's order.", "Spin–orbit coupling is left out, which can move the gradients at and beside Pt, Au and Sn. In our tests it moved some heavy elements' by next to nothing, and Bi's in Bi₂Se₃ by over half.", "We haven't compared a gradient at Pt with measurement, so the known error doesn't cover it."], "caution": "Some of these results are doubtful; see the notes after them.", "structure": {"cell": {"a": 4.577, "c": 11.375}, "sites": [["Ca", "2g", 0, 0.5, 0.2283], ["Pt", "1a", 0, 0, 0], ["Au", "1b", 0.5, 0.5, 0], ["Au", "2g", 0, 0.5, 0.6433], ["Sn", "1c", 0.5, 0.5, 0.5], ["Sn", "1d", 0, 0, 0.5], ["Sn", "2g", 0, 0.5, 0.8749]], "relaxed_in": "r²SCAN", "starting_structure": "a calculated one from the Alexandria database"}, "values": {"sites": {"Ca": {"Vzz_1e21_V_per_m2": 0.48, "asymmetry": 0.77, "isotope": "43Ca", "quadrupole_coupling_size_MHz": 0.476, "highest_NQR_line_MHz": 0.096}, "Pt": {"Vzz_1e21_V_per_m2": -3.22, "asymmetry": 0.0}, "Au1": {"Vzz_1e21_V_per_m2": -2.12, "asymmetry": 0.0, "Vzz_axis": "along c", "isotope": "197Au", "quadrupole_coupling_size_MHz": 28.0, "highest_NQR_line_MHz": 14.0}, "Au2": {"Vzz_1e21_V_per_m2": -7.52, "asymmetry": 0.11, "Vzz_axis": "along c (towards a neighbouring Sn)", "isotope": "197Au", "quadrupole_coupling_size_MHz": 99.4, "highest_NQR_line_MHz": 49.8}, "Sn1": {"Vzz_1e21_V_per_m2": -9.21, "asymmetry": 0.0}, "Sn2": {"Vzz_1e21_V_per_m2": -9.14, "asymmetry": 0.0}, "Sn3": {"Vzz_1e21_V_per_m2": 2.82, "asymmetry": 0.83}}}, "ground_state": {"method": "r²SCAN", "program": "dft", "energy_above_hull_meV_per_atom": 86, "magnetic_order": "none"}, "notes_on_the_results": {"notes": ["At Au1, a coarser mesh of k-points changes the gradient by 10%.", "At Au2, a coarser mesh of k-points changes the gradient by 10%.", "By Löwdin's projections in the DFT code, Au1's d orbitals hold 9.64 electrons, and dxy + dx²−y² − (dxz + dyz)/2 − dz² is +0.01, with z along the axis of Vzz; Au2's d orbitals hold 9.64 electrons, and dxy + dx²−y² − (dxz + dyz)/2 − dz² is +0.01, with z along the axis of Vzz. These counts move charge from anions to cations, so they compare only between sites with like neighbours, and to about 0.03 electron. A positive imbalance makes Vzz more positive, but uneven p orbitals, which aren't counted, often outweigh it.", "The gradient at Pt is what is left of large parts that cancel.", "The gradient at Au1 and Au2 is less sure than the known error says. Those of linear gold(I) were 11 to 38% too small, and those of square-planar gold(III) up to 1.9 mm/s off, most of all where the measured one is near zero.", "At Ca, Pt, Sn1, Sn2 and Sn3, a coarser mesh of k-points may change the gradient by up to a quarter, or by 0.04 × 10²¹ V/m² where it is small.", "Where the asymmetry is near 1, Vzz's sign and axis say little."]}, "run_times": {"this_property": ["r²SCAN single point with electric field gradients (10 atoms, 1,620 k-points): 3.1 min on 4 vCPUs (Intel Xeon).", "r²SCAN single point with electric field gradients on a coarser k-mesh as a check (10 atoms, 768 k-points): 75 s on 4 vCPUs (Intel Xeon).", "r²SCAN single point (10 atoms, 384 k-points): 53 s on 4 vCPUs (Intel Xeon).", "Together these used 21 vCPU-minutes."]}}